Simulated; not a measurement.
{"formula": "YCuC", "space_group": "C2/m", "property": "plasma frequency and Fermi velocity", "method": {"name": "r²SCAN", "program": "The DFT code and BoltzTraP2 26.3.1", "known_error": "In our tests on 28 metals, its plasma frequencies missed the measured ones by 13% in the median and were mostly too high, most of all in the magnets Fe and FeSn, at 1.7 and 2.6 times the measured."}, "notes": ["BoltzTraP2 interpolated the bands from 1675 irreducible k-points. The sums over the Fermi surface are at 300 K, without spin–orbit coupling. The plasma frequency is Drude's, unscreened. All electrons are taken to have one mean free path λ, which isn't calculated. Correlations that make electrons heavier are left out."], "values": {"plasma_frequency_eV": 3.8, "rms_fermi_velocity_1e5_m_per_s": 4.62, "resistivity_times_mean_free_path_1e-16_ohm_m2": 16.9, "lowest_plasma_frequency_eV": 3.19, "highest_plasma_frequency_eV": 4.28, "resistivity_times_mean_free_path_along_best_axis_1e-16_ohm_m2": 12.8, "resistivity_times_mean_free_path_along_worst_axis_1e-16_ohm_m2": 24.0}, "structure": {"cell": {"a": 8.03, "b": 3.683, "c": 6.396, "beta": 104.09}, "sites": [["Y", "4i", 0.1113, 0, 0.2974], ["Cu", "4i", 0.3591, 0, 0.06], ["C", "4i", 0.4188, 0, 0.4356]], "relaxed_in": "r²SCAN", "starting_structure": "a calculated one from the Alexandria database"}, "ground_state": {"method": "r²SCAN", "program": "dft", "energy_above_hull_meV_per_atom": 72, "magnetic_order": "none"}, "notes_on_the_results": {"notes": ["The plasma frequency is 4.28 eV along b, 3.85 at 15° from [101] and 3.19 at 2° from [10−1], with a root mean square of 3.80. On their own k-mesh, these sums have 0.40 states per eV and atom at the Fermi level.", "The resistivity times λ is 12.8 × 10⁻¹⁶ Ω m² along b, 17.3 at 11° from [101] and 24.0 at 2° from [10−1], with a harmonic mean of 16.9."]}, "run_times": {"this_property": ["r²SCAN single point with band energies (6 atoms, 480 k-points, bands at 224 k-points): 15 s on 4 vCPUs (AMD EPYC).", "r²SCAN single point with band energies, 4 runs (6 atoms, 480 k-points): from 7 s (bands at 320 k-points) to 13 s (bands at 1,675 k-points) on 16 vCPUs (AMD EPYC), summing to 35 s.", "BoltzTraP2, band interpolation and Boltzmann transport, 3 runs (6 atoms, 3 bands): from 5 s (224 irreducible k-points) to 12 s (1,675 irreducible k-points) on 4 vCPUs (AMD EPYC), summing to 23 s.", "Together these used 12 vCPU-minutes."]}}